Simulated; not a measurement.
{"series": "Pt(CH3)3(Cp)* (Cp is cyclopentadienyl, C5H5), on the clean faces of conductors", "what_changes": "the face", "about": "These values are gathered from the members' own records, and the series may have further members that aren't given here. A pair of members is compared in the methods that have both. The methods disagree on it if two put it in opposite orders, each by more than any stated margin, and it's otherwise too close to tell if one is within that margin. Signs are counted likewise. A percentage is null where the mean size is within the margin. Agreement between methods doesn't show that they're right.", "quantities": [{"quantity": "the energy of Pt(CH3)3Cp(g) → Pt(CH3)3(Cp)*, in eV", "methods_and_checks": ["Plane-wave PAW DFT. rev-vdW-DF2 made the structures and vibrations, from starts that learned potentials proposed, and r²SCAN+rVV10, optB88-vdW and RPBE are single points on those structures. optB88-vdW is close kin to rev-vdW-DF2, so their agreement shows little, and RPBE has no dispersion, so it binds large fragments too weakly. A star marks what is adsorbed. Each fragment is alone in its cell on a clean face, where a film that grows is crowded and rough. Energies are electronic, with no zero-point energy unless they say so. Against 9 binding energies of H, O and small molecules on Ru, Rh and Ir, derived from measurements, the mean absolute error was 0.33 eV (29% of the mean size) in rev-vdW-DF2, 0.49 (43%) in r²SCAN+rVV10, 0.33 (29%) in optB88-vdW and 0.29 (25%) in RPBE. In rev-vdW-DF2, all of them were too strong. RPBE's error is mostly that of NH₃ and two alkanes, which it binds too weakly or not at all. In rev-vdW-DF2, 7 differences between them of over 0.2 eV (0.61 on average) were 25% off, and 100% had the right sign. So rev-vdW-DF2 missed our pass mark (0.2 eV and 25%, with differences under 50% off and 85% right in sign). Trends between faces are barely tested. No measured case had a halogen, a precursor or a large ligand, or was on Mo or a compound. In all 26 whole reactions that were checked against tabulated enthalpies (of metal halides, carbonyls and RuO₄), all four methods put the way from the gaseous precursor to the film too far uphill, by a mean 1.6 to 1.9 eV a molecule (47% to 57% of the mean size). Their spread doesn't show this error, and how it's shared among the steps is unknown."], "members": [{"member": "Pt(111)", "rev-vdW-DF2": -1.28, "r²SCAN+rVV10": -1.66, "optB88-vdW": -1.28, "RPBE": 0.25}, {"member": "PtSi(011)", "rev-vdW-DF2": -0.83, "r²SCAN+rVV10": -1.06, "optB88-vdW": -0.91, "RPBE": 0.12}], "agreement": {"margin": 0.05, "all methods but RPBE": {"on_each_member's_sign": {"agree": 2, "disagree": 0}, "on_each_pair's_order": {"agree": 1, "disagree": 0}}, "all methods": {"on_each_member's_sign": {"agree": 0, "disagree": 2}, "on_each_pair's_order": {"agree": 0, "disagree": 1}}, "r²SCAN+rVV10 against rev-vdW-DF2": {"on_each_member's_sign": {"agree": 2, "disagree": 0}, "on_each_pair's_order": {"agree": 1, "disagree": 0}, "mean_difference": -0.305, "mean_absolute_difference_as_percent_of_the_mean_size": 28.9, "mean_absolute_difference_in_changes_between_members_as_percent_of_their_mean_size": 33.3}, "optB88-vdW against rev-vdW-DF2": {"on_each_member's_sign": {"agree": 2, "disagree": 0}, "on_each_pair's_order": {"agree": 1, "disagree": 0}, "mean_difference": -0.04, "mean_absolute_difference_as_percent_of_the_mean_size": 3.8, "mean_absolute_difference_in_changes_between_members_as_percent_of_their_mean_size": 17.8}, "RPBE against rev-vdW-DF2": {"on_each_member's_sign": {"agree": 0, "disagree": 2}, "on_each_pair's_order": {"agree": 0, "disagree": 1}, "mean_difference": 1.24, "mean_absolute_difference_as_percent_of_the_mean_size": 117.5, "mean_absolute_difference_in_changes_between_members_as_percent_of_their_mean_size": 128.9}}}]}